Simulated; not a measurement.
{"formula": "Cs2AgBiCl6", "space_group": "Fm-3m", "property": "Seebeck coefficient against doping and temperature", "of": {"carriers": "electrons"}, "method": {"name": "Boltzmann equation at a constant relaxation time, on r²SCAN's bands with spin–orbit coupling and without rVV10", "program": "The DFT code and BoltzTraP2 26.3.1", "known_error": "In our only tests with gaps over 1 eV in r²SCAN, on three oxides and TiCoSb, whose gaps reach 2.2 eV, it fell short of all 14 measured coefficients, typically by a third."}, "notes": ["BoltzTraP2 interpolated the bands from 96 k-points that symmetry leaves distinct, and misses further points near the edges by about 1 meV.", "Each mass is that of one parabolic band with as many electrons and the same conductivity or Seebeck coefficient.", "While one sign of carrier conducts, the coefficient depends on how the relaxation time changes with energy, and not on its length. The second set of values has scattering in proportion to the density of states, which in doped crystals missed measurements by more, nearly always falling short, and sometimes had the wrong sign.", "The highest power factor is sought among the dopings of 10¹⁷ to 10²¹ per cm³ that give the coefficient the carriers' own sign, and leave the Fermi level within 0.5 eV of the gap.", "Doping only moves the Fermi level in the static crystal's bands, which is crude at 10²¹ per cm³. Phonon drag and polarons are left out, and whether the crystal can be so doped or so heated isn't calculated.", "The remaining notes are on the crystal's structure and ground state.", "r²SCAN+rVV10 puts Cu's and Ag's filled d levels too high, so such a compound's gap is typically 1 to 2 eV too narrow, and can close.", "With spin–orbit coupling a gap in r²SCAN+rVV10 is usually too narrow, so it needn't be nearer the real one than the gap without."], "caution": "Some of these results are doubtful; see the notes after them.", "values": {"net_doping_per_cm3": [1e+18, 1e+19, 1e+20, 1e+21], "seebeck_coefficient_microvolt_per_K": {"300 K": [-544, -351, -182, -51], "600 K": [-652, -454, -261, -82], "900 K": [-691, -493, -296, -100]}, "seebeck_coefficient_with_scattering_by_density_of_states_microvolt_per_K": {"300 K": [-405, -217, -87, -18], "600 K": [-549, -353, -172, -39], "900 K": [-618, -421, -228, -59]}, "conductivity_over_relaxation_time_1e18_per_ohm_m_s": {"300 K": [0.04, 0.4, 3.8, 26], "600 K": [0.031, 0.31, 3.0, 21], "900 K": [0.024, 0.24, 2.3, 17]}, "undoped_seebeck_coefficient_microvolt_per_K": {"900 K": 440}, "undoped_seebeck_coefficient_with_scattering_by_density_of_states_microvolt_per_K": {"900 K": 623}, "undoped_conductivity_over_relaxation_time_1e18_per_ohm_m_s": {"900 K": 0.0003}, "undoped_carriers_of_each_sign_per_cm3": {"900 K": 3900000000000000.0}, "fermi_level_above_the_conduction_band_bottom_eV": {"300 K": [-0.08, -0.02, 0.06, 0.19], "600 K": [-0.25, -0.13, 0.0, 0.17], "900 K": [-0.44, -0.26, -0.08, 0.14]}, "conductivity_mass_in_electron_masses": {"300 K": [0.7, 0.71, 0.75, 1.1], "600 K": [0.91, 0.91, 0.95, 1.3], "900 K": [1.2, 1.2, 1.2, 1.6]}, "seebeck_mass_in_electron_masses": {"300 K": [1.5, 1.5, 1.8, 1.7], "600 K": [1.7, 1.7, 1.7, 1.4], "900 K": [1.5, 1.5, 1.5, 1.2]}, "highest_power_factor_over_relaxation_time_1e10_W_per_m_K2_s": {"300 K": 14, "600 K": 25, "900 K": 27}, "doping_at_that_power_factor_per_cm3": {"300 K": 2e+20, "600 K": 3e+20, "900 K": 4e+20}, "seebeck_coefficient_at_that_power_factor_microvolt_per_K": {"300 K": -135, "600 K": -175, "900 K": -189}, "gap_of_these_bands_eV": 1.71}, "structure": {"cell": {"a": 10.719}, "sites": [["Cs", "8c", 0.25, 0.25, 0.25], ["Ag", "4a", 0, 0, 0], ["Bi", "4b", 0.5, 0.5, 0.5], ["Cl", "24e", 0.2486, 0, 0]], "relaxed_in": "r²SCAN+rVV10", "starting_structure": "a measured one from the Crystallography Open Database"}, "ground_state": {"method": "r²SCAN+rVV10", "program": "dft", "energy_above_hull_meV_per_atom": 0, "magnetic_order": "none"}, "notes_on_the_results": {"notes": ["The bands have a gap of 1.71 eV, against a gap of 2.15 eV without spin–orbit coupling.", "Within 0.3 eV of their bottom, the conduction bands have minima at Γ (one valley) and at L (4 valleys, 0.04 eV higher). Valleys with a barrier of under 15 meV between them count as one.", "The undoped values hang on the gap, and the coefficient above all on the assumption that electrons and holes have the same relaxation time. At 900 K they hold only for a perfect crystal, since a real one's defects can outnumber so few carriers. At 900 K the coefficient can be tens of μV/K off, since the sums count no state over 18 kT from the Fermi level. At 300 and 600 K the gap is too wide for the sums to give them."]}, "run_times": {"this_property": ["r²SCAN single point, 2 runs (10 atoms): 6 s (3×3×3 k-mesh) and 7 s (5×5×5 k-mesh) on 4 vCPUs (Intel Xeon).", "r²SCAN single point with band energies, 2 runs (10 atoms, 3×3×3 k-mesh): 5 s (bands at 14 k-points) and 8 s (bands at 22 k-points) on 4 vCPUs (Intel Xeon).", "r²SCAN+SOC single point with band energies, 3 runs (10 atoms, 3×3×3 k-mesh): from 7 s (bands at 10 k-points) to 18 s (bands at 55 k-points) on 16 vCPUs (AMD EPYC), summing to 43 s.", "BoltzTraP2, band interpolation and Boltzmann transport (10 atoms, 3 bands, 96 irreducible k-points): 4 s on 4 vCPUs (AMD EPYC).", "BoltzTraP2, band interpolation and search for valleys (10 atoms, 3 bands, 96 irreducible k-points): 1 s on 4 vCPUs (AMD EPYC).", "Together these used 14 vCPU-minutes."]}}